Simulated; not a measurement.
{"formula": "YPd14Sb", "space_group": "P4/mmm", "property": "plasma frequency and Fermi velocity", "method": {"name": "r²SCAN", "program": "The DFT code and BoltzTraP2 26.3.1", "known_error": "In our tests on 28 metals, its plasma frequencies missed the measured ones by 13% in the median and were mostly too high, most of all in the magnets Fe and FeSn, at 1.7 and 2.6 times the measured."}, "notes": ["BoltzTraP2 interpolated the bands from 3600 irreducible k-points. The sums over the Fermi surface are at 300 K, without spin–orbit coupling. The plasma frequency is Drude's, unscreened. All electrons are taken to have one mean free path λ, which isn't calculated. Correlations that make electrons heavier are left out."], "values": {"plasma_frequency_eV": 3.2, "rms_fermi_velocity_1e5_m_per_s": 2.48, "resistivity_times_mean_free_path_1e-16_ohm_m2": 13.7, "lowest_plasma_frequency_eV": 2.88, "highest_plasma_frequency_eV": 3.35, "resistivity_times_mean_free_path_along_best_axis_1e-16_ohm_m2": 12.8, "resistivity_times_mean_free_path_along_worst_axis_1e-16_ohm_m2": 15.7}, "structure": {"cell": {"a": 5.651, "c": 7.898}, "sites": [["Y", "1a", 0, 0, 0], ["Pd", "1b", 0, 0, 0.5], ["Pd", "1d", 0.5, 0.5, 0.5], ["Pd", "2e", 0, 0.5, 0.5], ["Pd", "2f", 0, 0.5, 0], ["Pd", "8r", 0.2524, 0.2524, 0.2547], ["Sb", "1c", 0.5, 0.5, 0]], "relaxed_in": "r²SCAN", "starting_structure": "a calculated one from the Alexandria database"}, "ground_state": {"method": "r²SCAN", "program": "dft", "energy_above_hull_meV_per_atom": 27, "magnetic_order": "none"}, "notes_on_the_results": {"notes": ["The plasma frequency is 3.35 eV in the ab plane and 2.88 along c, with a root mean square of 3.20. On their own k-mesh, these sums have 1.00 states per eV and atom at the Fermi level.", "The resistivity times λ is 12.8 × 10⁻¹⁶ Ω m² in the ab plane and 15.7 along c, with a harmonic mean of 13.7."]}, "run_times": {"this_property": ["r²SCAN single point with band energies, 19 runs (16 atoms, 245 k-points): from 12 s (bands at 40 k-points) to 78 s (bands at 540 k-points) on 16 vCPUs, summing to 12 min.", "BoltzTraP2, band interpolation and Boltzmann transport, 5 runs (16 atoms): from 3 s (14 bands, 40 irreducible k-points) to 19 s (15 bands, 1,326 irreducible k-points) on 4 vCPUs (AMD EPYC), summing to 37 s.", "BoltzTraP2, band interpolation and Boltzmann transport (16 atoms, 15 bands, 3,600 irreducible k-points): 67 s on 32 vCPUs (AMD EPYC).", "Together these used 3.8 vCPU-hours."]}}